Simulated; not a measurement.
{"series": "Core levels of the products of the adsorption of fluorinating gases on bare hexagonal La₂O₃(0001)", "what_changes": "the gas", "about": "These values are gathered from the members' own records, and the series may have further members that aren't given here. A pair of members is compared in the methods that have both. The methods disagree on it if two put it in opposite orders, each by more than any stated margin, and it's otherwise too close to tell if one is within that margin. Signs are counted likewise. A percentage is null where the mean size is within the margin. Agreement between methods doesn't show that they're right.", "quantities": [{"quantity": "F 1s binding energy from the clean face's vacuum level, in eV", "methods_and_checks": ["Plane-wave PAW DFT in VASP 6.6.1, as the difference of total energies with and without a core hole, corrected on a surface for the hole's periodic images. Each functional takes the same structure, which r²SCAN+rVV10 in our DFT code relaxed, mostly from a learned potential's proposal. Each element's binding energies are tied to one measured line, so the functionals' agreement on their size shows little, and it's their changes between members that test them. The runs have a frozen core, and on our test molecules r²SCAN's 2p shifts of Al, Si, P and S were on average 6 to 7% larger than all-electron PySCF's, by up to 0.6 eV, and some metals' were off by as large a share or more. A small shift whose initial- and final-state parts nearly cancel can be off by a larger one. A member with unlike atoms of an element gives the sort that its note names. Unless the quantity names an element, that atom can be of another element from one member to the next, as the one that binds comes first. Outside metals each face has its own zero, its vacuum level, so a change of binding energy between faces includes that of their potentials, and spectra wouldn't show it as it stands. Members can differ in their site and coverage, and their own records have the known errors."], "members": [{"member": "HF", "note": "1s of F, bonded to 3 La of the surface; its own record has a doubt; its sort is unchecked against measurements. Its energy was slow to settle, as La₂O₃'s is without a hole too.", "r²SCAN": 688.0, "HSE06": 687.92, "PBEsol": 688.06}, {"member": "F2", "note": "1s of F, bonded to 3 La of the surface; its own record has a doubt; its sort is unchecked against measurements. Its energy was slow to settle, as La₂O₃'s is without a hole too.", "r²SCAN": 688.12, "HSE06": 688.03, "PBEsol": 688.18}, {"member": "NF3", "note": "1s of F, bonded to 3 La of the surface; the mean of 2 at 688.09 and 1 at 689.14 in r²SCAN; its own record has a doubt; its sort is unchecked against measurements. At least one line's energy was slow to settle, as La₂O₃'s is without a hole too.", "r²SCAN": 688.44, "HSE06": 688.39, "PBEsol": 688.47}, {"member": "SF6", "note": "1s of F, bonded to 3 La of the surface; its own record has a doubt; its sort is unchecked against measurements. Its energy was slow to settle, as La₂O₃'s is without a hole too.", "r²SCAN": 688.16, "HSE06": 688.07, "PBEsol": 688.2}, {"member": "ClF3", "note": "1s of F, bonded to 3 La of the surface; its own record has a doubt; its sort is unchecked against measurements. Its energy was slow to settle, as La₂O₃'s is without a hole too.", "r²SCAN": 688.11, "HSE06": 688.03, "PBEsol": 688.17}, {"member": "XeF2", "note": "1s of F, bonded to 3 La of the surface; the mean of 1 at 688.20 and 1 at 689.06 in r²SCAN; its own record has a doubt; its sort is unchecked against measurements. At least one line's energy was slow to settle, as La₂O₃'s is without a hole too.", "r²SCAN": 688.63, "HSE06": 688.59, "PBEsol": 688.65}], "agreement": {"margin": 0.1, "all methods": {"on_each_member's_sign": {"agree": 6, "disagree": 0}, "on_each_pair's_order": {"agree": 12, "disagree": 0, "too_close_to_tell": 3}}, "HSE06 against r²SCAN": {"on_each_member's_sign": {"agree": 6, "disagree": 0}, "on_each_pair's_order": {"agree": 12, "disagree": 0, "too_close_to_tell": 3}, "mean_difference": -0.0717, "mean_absolute_difference_as_percent_of_the_mean_size": 0.0, "mean_absolute_difference_in_changes_between_members_as_percent_of_their_mean_size": 8.9}, "PBEsol against r²SCAN": {"on_each_member's_sign": {"agree": 6, "disagree": 0}, "on_each_pair's_order": {"agree": 12, "disagree": 0, "too_close_to_tell": 3}, "mean_difference": 0.045, "mean_absolute_difference_as_percent_of_the_mean_size": 0.0, "mean_absolute_difference_in_changes_between_members_as_percent_of_their_mean_size": 7.4}}}, {"quantity": "shift of the named atom's line from the free molecule's, in eV", "methods_and_checks": ["Plane-wave PAW DFT in VASP 6.6.1, as the difference of total energies with and without a core hole, corrected on a surface for the hole's periodic images. Each functional takes the same structure, which r²SCAN+rVV10 in our DFT code relaxed, mostly from a learned potential's proposal. Each element's binding energies are tied to one measured line, so the functionals' agreement on their size shows little, and it's their changes between members that test them. The runs have a frozen core, and on our test molecules r²SCAN's 2p shifts of Al, Si, P and S were on average 6 to 7% larger than all-electron PySCF's, by up to 0.6 eV, and some metals' were off by as large a share or more. A small shift whose initial- and final-state parts nearly cancel can be off by a larger one. A member with unlike atoms of an element gives the sort that its note names. Unless the quantity names an element, that atom can be of another element from one member to the next, as the one that binds comes first. Outside metals each face has its own zero, its vacuum level, so a change of binding energy between faces includes that of their potentials, and spectra wouldn't show it as it stands. Members can differ in their site and coverage, and their own records have the known errors."], "members": [{"member": "HF", "note": "1s of F, bonded to 3 La of the surface; counted from free HF's F bonded to H; its own record has a doubt; its sort is unchecked against measurements. Its energy was slow to settle, as La₂O₃'s is without a hole too.", "r²SCAN": -6.31, "HSE06": -6.39, "PBEsol": -6.25}, {"member": "F2", "note": "1s of F, bonded to 3 La of the surface; counted from free F2's F bonded to F; its own record has a doubt; its sort is unchecked against measurements. Its energy was slow to settle, as La₂O₃'s is without a hole too.", "r²SCAN": -8.63, "HSE06": -8.71, "PBEsol": -8.66}, {"member": "NF3", "note": "1s of F, bonded to 3 La of the surface; the mean of 2 at -6.71 and 1 at -5.66 in r²SCAN; counted from free NF3's F bonded to N; its own record has a doubt; its sort is unchecked against measurements. At least one line's energy was slow to settle, as La₂O₃'s is without a hole too.", "r²SCAN": -6.36, "HSE06": -6.46, "PBEsol": -6.3}, {"member": "SF6", "note": "1s of F, bonded to 3 La of the surface; counted from free SF6's F bonded to S; its own record has a doubt; its sort is unchecked against measurements. Its energy was slow to settle, as La₂O₃'s is without a hole too.", "r²SCAN": -6.72, "HSE06": -6.82, "PBEsol": -6.6}, {"member": "ClF3", "note": "2p3/2 of Cl in ClF, bonded to F, and to La of the surface; counted from free ClF3's Cl bonded to 3 F; its own record has a doubt; its sort is unchecked against measurements. Its energy was slow to settle, as La₂O₃'s is without a hole too.", "r²SCAN": -7.53, "HSE06": -7.15, "PBEsol": -7.43}, {"member": "XeF2", "note": "3d5/2 of Xe, bonded to La of the surface; counted from free XeF2's Xe bonded to 2 F; its own record has a doubt; its sort is unchecked against measurements. Its energy was slow to settle, as La₂O₃'s is without a hole too.", "r²SCAN": -3.55, "HSE06": -3.73, "PBEsol": -3.53}], "agreement": {"margin": 0.1, "all methods": {"on_each_member's_sign": {"agree": 6, "disagree": 0}, "on_each_pair's_order": {"agree": 14, "disagree": 0, "too_close_to_tell": 1}}, "HSE06 against r²SCAN": {"on_each_member's_sign": {"agree": 6, "disagree": 0}, "on_each_pair's_order": {"agree": 14, "disagree": 0, "too_close_to_tell": 1}, "mean_difference": -0.0267, "mean_absolute_difference_as_percent_of_the_mean_size": 2.4, "mean_absolute_difference_in_changes_between_members_as_percent_of_their_mean_size": 9.8}, "PBEsol against r²SCAN": {"on_each_member's_sign": {"agree": 6, "disagree": 0}, "on_each_pair's_order": {"agree": 14, "disagree": 0, "too_close_to_tell": 1}, "mean_difference": 0.055, "mean_absolute_difference_as_percent_of_the_mean_size": 1.0, "mean_absolute_difference_in_changes_between_members_as_percent_of_their_mean_size": 3.4}}}, {"quantity": "shift from the substrate's own line, of a surface atom that the species has changed, in eV", "methods_and_checks": ["Plane-wave PAW DFT in VASP 6.6.1, as the difference of total energies with and without a core hole, corrected on a surface for the hole's periodic images. Each functional takes the same structure, which r²SCAN+rVV10 in our DFT code relaxed, mostly from a learned potential's proposal. Each element's binding energies are tied to one measured line, so the functionals' agreement on their size shows little, and it's their changes between members that test them. The runs have a frozen core, and on our test molecules r²SCAN's 2p shifts of Al, Si, P and S were on average 6 to 7% larger than all-electron PySCF's, by up to 0.6 eV, and some metals' were off by as large a share or more. A small shift whose initial- and final-state parts nearly cancel can be off by a larger one. A member with unlike atoms of an element gives the sort that its note names. Unless the quantity names an element, that atom can be of another element from one member to the next, as the one that binds comes first. Outside metals each face has its own zero, its vacuum level, so a change of binding energy between faces includes that of their potentials, and spectra wouldn't show it as it stands. Members can differ in their site and coverage, and their own records have the known errors."], "members": [{"member": "HF", "note": "1s of surface O bonded to H and 3 La; its own record has a doubt; its sort is unchecked against measurements. Its energy was slow to settle, as La₂O₃'s is without a hole too.", "r²SCAN": 2.73, "HSE06": 2.79, "PBEsol": 2.48}, {"member": "F2", "note": "1s of surface O bonded to O and 4 La; its own record has a doubt; its sort is unchecked against measurements. Its energy was slow to settle, as La₂O₃'s is without a hole too.", "r²SCAN": 3.04, "HSE06": 3.16, "PBEsol": 2.94}, {"member": "NF3", "note": "1s of surface O bonded to N of the species; its own record has a doubt; its sort is unchecked against measurements. Its energy was slow to settle, as La₂O₃'s is without a hole too.", "r²SCAN": 4.25, "HSE06": 4.72, "PBEsol": 3.97}, {"member": "SF6", "note": "1s of surface O bonded to O and 4 La; its own record has a doubt; its sort is unchecked against measurements. Its energy was slow to settle, as La₂O₃'s is without a hole too.", "r²SCAN": 3.03, "HSE06": 3.16, "PBEsol": 2.93}, {"member": "ClF3", "note": "1s of surface O bonded to O and 4 La; its own record has a doubt; its sort is unchecked against measurements. Its energy was slow to settle, as La₂O₃'s is without a hole too.", "r²SCAN": 3.03, "HSE06": 3.15, "PBEsol": 2.92}, {"member": "XeF2", "note": "1s of surface O bonded to O and 4 La; its own record has a doubt; its sort is unchecked against measurements. Its energy was slow to settle, as La₂O₃'s is without a hole too.", "r²SCAN": 2.98, "HSE06": 3.08, "PBEsol": 2.88}], "agreement": {"margin": 0.1, "all methods": {"on_each_member's_sign": {"agree": 6, "disagree": 0}, "on_each_pair's_order": {"agree": 9, "disagree": 0, "too_close_to_tell": 6}}, "HSE06 against r²SCAN": {"on_each_member's_sign": {"agree": 6, "disagree": 0}, "on_each_pair's_order": {"agree": 9, "disagree": 0, "too_close_to_tell": 6}, "mean_difference": 0.167, "mean_absolute_difference_as_percent_of_the_mean_size": 5.2, "mean_absolute_difference_in_changes_between_members_as_percent_of_their_mean_size": 27.5}, "PBEsol against r²SCAN": {"on_each_member's_sign": {"agree": 6, "disagree": 0}, "on_each_pair's_order": {"agree": 9, "disagree": 0, "too_close_to_tell": 6}, "mean_difference": -0.157, "mean_absolute_difference_as_percent_of_the_mean_size": 4.9, "mean_absolute_difference_in_changes_between_members_as_percent_of_their_mean_size": 17.5}}}]}